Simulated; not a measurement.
{"fragment": "Al(Me-amd)I2", "formula": "AlC4H9N2I2", "abbreviations": {"Me-amd": "N,N'-dimethylacetamidinate, C4H9N2"}, "face": "Ni₂Al₃(10-11)", "about": "Part of a network of reactions for the thermal atomic layer deposition of Ni2Al3 on itself. The slab was cut from the crystal at rev-vdW-DF2's lattice (a = 4.023, c = 4.895 Å), and is 8.5 Å thick, with its lowest 56% of atoms held and Al outermost. In rev-vdW-DF2 it had the lowest surface energy of 27 endings of 9 low-index faces that aren't polar, each in its smallest cell, at chemical potentials midway between those of the film's equilibria with its two neighbouring solids. In rev-vdW-DF2's tests of this slab with Cl, CO and an adatom, a finer k-mesh than the energies' moved an energy of adsorption by up to 0.01 eV (0.9%), a wider cell (where the site was the same) by 0.01 eV (0.9%), and more held layers by 0.04 eV (2.9%), where the percentages are of those energies' mean size.", "method": "Plane-wave PAW DFT. rev-vdW-DF2 made the structures and vibrations, from starts that learned potentials proposed, and r²SCAN+rVV10, optB88-vdW and RPBE are single points on those structures. optB88-vdW is close kin to rev-vdW-DF2, so their agreement shows little, and RPBE has no dispersion, so it binds large fragments too weakly. A star marks what is adsorbed. Each fragment is alone in its cell on a clean face, where a film that grows is crowded and rough. Energies are electronic, with no zero-point energy unless they say so. The slab is Al60Ni30, with its lowest 50 atoms held, in a cell of 1.21 nm² by 25 Å, with a dipole correction. Its k-mesh is 2×2 shifted for structures and 3×3 for energies, which are extrapolated from a Gaussian smearing of 0.2 eV. Each energy had a search for lower electronic states. rev-vdW-DF2's also tested for a magnet, and the other methods have spin only where it found one. Free molecules and solids were relaxed in rev-vdW-DF2 too, in cells and meshes of their own, and each method has one cutoff for them and the slab. Atoms count as bonded within 1.22 times the sum of their covalent radii plus 0.1 Å, and hollows of different stacking aren't told apart. Wavenumbers are with the slab held still, so by the reduced mass the stretch of a bond to one of its atoms is too low, by up to about half where that atom is much the lighter.", "search": "The learned potential PET-MAD relaxed 112 starts, which were made by docking it at random sites. It then tried 96 changes to the lowest. Another learned potential relaxed 144 more starts. DFT relaxed 2 of the proposed structures.", "known_errors": ["Against 9 binding energies of H, O and small molecules on Ru, Rh and Ir, derived from measurements, the mean absolute error was 0.33 eV (29% of the mean size) in rev-vdW-DF2, 0.49 (43%) in r²SCAN+rVV10, 0.33 (29%) in optB88-vdW and 0.29 (25%) in RPBE. In rev-vdW-DF2, all of them were too strong. RPBE's error is mostly that of NH₃ and two alkanes, which it binds too weakly or not at all. In rev-vdW-DF2, 7 differences between them of over 0.2 eV (0.61 on average) were 25% off, and 100% had the right sign. So rev-vdW-DF2 missed our pass mark (0.2 eV and 25%, with differences under 50% off and 85% right in sign). Trends between faces are barely tested. No measured case had a halogen, a precursor or a large ligand, or was on Mo or a compound.", "In all 26 whole reactions that were checked against tabulated enthalpies (of metal halides, carbonyls and RuO₄), all four methods put the way from the gaseous precursor to the film too far uphill, by a mean 1.6 to 1.9 eV a molecule (47% to 57% of the mean size). Their spread doesn't show this error, and how it's shared among the steps is unknown.", "A random 75 early fragments were searched again, about three times as hard and from another seed. In rev-vdW-DF2 that found a state over 0.1 eV lower (3% of a mean formation energy) in 6 of them, by at most 0.8 eV. The larger ones among them had had about 50 to 65 starts on PET-MAD, where later ones have 112."], "first_starts_that_became_something_else_on_PET-MAD": {"Al(Me-amd)I* + I*": 48, "Al(Me-amd)* + 2 I*": 2}, "adsorption_energy_eV": {"reaction": "Al(Me-amd)I2(g) → Al(Me-amd)I2*", "rev-vdW-DF2": -2.77, "r²SCAN+rVV10": -2.83, "optB88-vdW": -2.88, "RPBE": -0.73, "range": "2.15 eV, 93% of their mean size (0.11 eV without RPBE)", "signs": "agree"}, "formation_energy_eV": {"reaction": "Al(solid) + 4 CH4(g) + 2 NH3(g) + 2 HI(g) → Al(Me-amd)I2* + 7.5 H2(g)", "rev-vdW-DF2": -1.58, "r²SCAN+rVV10": -1.21, "optB88-vdW": -2.01, "RPBE": 1.49, "range": "3.50 eV, 223% of their mean size (0.80 eV without RPBE)", "signs": "differ, but only by RPBE's"}, "desorption": {"about": "Whole, by detailed balance with an ideal gas, assuming that every collision sticks with no barrier, on 15 sites a nm². It may react sooner. The adsorbate's atoms vibrate harmonically on a rigid slab, with imaginary modes and those under 50 cm⁻¹ raised to that, which understates the entropy of what is loosely bound.", "°C": [200, 300, 400], "rev-vdW-DF2_zero_point_change_on_adsorbing_eV": -0.0, "free_energy_of_adsorption_at_10_Pa_eV": {"rev-vdW-DF2": [-1.08, -0.73, -0.38], "r²SCAN+rVV10": [-1.14, -0.78, -0.43], "optB88-vdW": [-1.19, -0.83, -0.48]}, "log10_rate_constant_per_s": {"rev-vdW-DF2": [-7.9, -2.8, 0.7], "r²SCAN+rVV10": [-8.5, -3.3, 0.3], "optB88-vdW": [-9.0, -3.7, -0.1], "range": [1.1, 0.9, 0.8]}, "unbound_at_this_structure_or_too_weakly_bound_for_a_rate_in": ["RPBE"]}, "in_rev-vdW-DF2": {"bonded": "Al to 3 Al; N to 1 Al (×2); C to 1 Al; I to 1 Al (×2)", "bonds_to_the_slab_Å": {"Al1–Al(s)": [2.48, 2.99, 3.0], "N6–Al(s)": [2.03], "C7–Al(s)": [2.09], "N12–Al(s)": [2.03], "I17–Al(s)": [2.77], "I18–Al(s)": [2.8]}, "own_bonds_Å": {"Al1–N6": 1.97, "C2–N6": 1.48, "Al1–C7": 2.54, "N6–C7": 1.54, "C7–C8": 1.52, "Al1–N12": 1.97, "C7–N12": 1.54, "N12–C13": 1.48, "Al1–I17": 3.06, "Al1–I18": 2.98}, "bader_charge_e": -2.67, "bader_charges_e": {"Al1": 1.12, "C2": 0.31, "N6": -1.48, "C7": -0.09, "C8": 0.02, "N12": -1.48, "C13": 0.31, "I17": -0.7, "I18": -0.71}, "work_function_eV": {"clean": 3.87, "with_it": 3.77}, "largest_move_of_a_slab_atom_Å": 0.37, "wavenumbers_cm-1": "25 32 40 43 86 90 110 127 127 153 193 202 247 257 260 316 322 363 367 371 381 416 510 531 628 712 739 999 1022 1054 1067 1068 1096 1099 1128 1165 1350 1390 1395 1417 1418 1436 1439 1454 1456 2887 2890 2895 2969 2970 2988 3004 3009 3013", "structure_Å": "Al1 0.00 0.00 2.06; C2 -0.45 2.96 2.91; H3 -1.02 3.86 2.62; H4 -0.67 2.73 3.96; H5 0.63 3.20 2.84; N6 -0.73 1.83 2.00; C7 -2.18 1.30 1.97; C8 -2.99 1.79 3.15; H9 -2.55 1.53 4.13; H10 -3.10 2.88 3.11; H11 -4.01 1.37 3.11; N12 -1.96 -0.22 1.99; C13 -2.85 -1.01 2.87; H14 -3.90 -0.91 2.56; H15 -2.57 -2.07 2.79; H16 -2.77 -0.71 3.93; I17 0.49 -2.92 2.82; I18 2.75 0.78 2.90; Al(s) 0.70 -0.41 -0.28; Al(s) -0.24 2.25 0.08; Al(s) -2.07 -0.82 0.06; Al(s) -3.01 1.81 0.12; Al(s) 1.16 -2.98 0.14; Al(s) 3.19 0.43 0.16"}, "doubts": ["Some of these results are doubtful; see the notes after them."], "notes_on_the_results": {"doubts": ["In DFT 1 of its 2 starts didn't stay whole, and the lowest of those became Al(Me-amd)* + 2 I*, so this minimum may be a high and short-lived one, whose energy is no guide to how strongly the face binds it."]}, "run_times": ["a search for a fragment's poses with the learned potential PET-MAD (108 atoms): 796 s on 16 vCPUs (AMD EPYC).", "relaxations with a learned potential, and not DFT (108 atoms): 34 s on one shared H100.", "rev-vdW-DF2 relaxation of a slab, 3 runs (90 to 108 atoms): 31 to 356 s each on 16 vCPUs (AMD EPYC, Intel Xeon).", "rev-vdW-DF2 single point on a slab, with a search for lower electronic states, 3 runs (90 to 108 atoms): 43 to 650 s each on 16 vCPUs (AMD EPYC, Intel Xeon).", "r²SCAN+rVV10 single point on a slab, with a search for lower electronic states, 2 runs (90 to 108 atoms): 135 to 137 s each on 16 vCPUs (AMD EPYC).", "optB88-vdW single point on a slab, with a search for lower electronic states, 2 runs (90 to 108 atoms): 32 to 53 s each on 16 vCPUs (AMD EPYC).", "RPBE single point on a slab, with a search for lower electronic states, 2 runs (90 to 108 atoms): 42 to 47 s each on 16 vCPUs (AMD EPYC).", "rev-vdW-DF2 force constants of an adsorbate by finite differences in the DFT code, 3 runs (108 atoms): 462 to 563 s each on 16 vCPUs (AMD EPYC)."]}